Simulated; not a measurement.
{"material": "amorphous Si₉₂Al₈ oxide", "family": "silicate, aluminate and oxynitride glasses", "design": {"Al": 8, "Mg": 0, "Sr": 0, "La": 0, "Y": 0, "Sc": 0, "Ta": 0, "Ti": 0, "nitrogen": 0}, "nominal_atomic_percent": {"Si": 31.08, "Al": 2.7, "O": 66.22}, "method": "A learned potential (a NEP fitted to r²SCAN) cooled 16 melts of about 401 atoms from 4120 K at 7 K/ps in LAMMPS. Anions were kept from pairing in the melts, and any percentage of N in the name is of the anions. The densities and neighbours are the potential's, at 300 K, over the 16 that stayed amorphous. The mean coordination counts the anions around a cation, which lie within 2.4 Å of Al and 2.1 Å of Si. The neighbours are counted in the same way. The rest are means over small cells, which the potential quenched faster. r²SCAN in the DFT code relaxed the atoms without spin, in a cell whose volume the potential had set, and HSE06 was run on the result. A gap lies between a cell's highest filled and lowest empty levels at Γ, so tail and defect states count. The formation energy is from the elements' crystals and O₂ and N₂ molecules, with no correction. The quench is many orders of magnitude faster than any real melt's, and the glass has no hydrogen or pores, so a deposited film may be denser or lighter. This composition may crystallise or unmix when it is really melted.", "check_against_measurements": {"summary": "This method's density was compared with 56 measurements on bulk silicate, aluminate and oxynitride glasses, of which 23 were new after the potential's last refit. It was 4% low on average and 11% low at worst, in the only glass with Ta, and a change between two glasses was off by 3.7% (root mean square). Only one glass had Ti, and every one with nitrogen also had Mg, Sr, Sc, Y or La. The number density is the same quantity over the known mean mass, so it has the same errors. No deposited film was compared, and nor was any gap, formation energy or coordination number.", "properties": {"density": {"bar": "met", "least_change_taken_as_resolved": "8%"}, "number density": {"bar": "met", "least_change_taken_as_resolved": "8%"}}}, "density_g_per_cm3": {"mean": 2.193, "standard_error": 0.011}, "atoms_per_nm3": {"mean": 65.857, "standard_error": 0.338}, "mean_coordination": {"mean": 3.992, "standard_error": 0.002}, "formation_energy_ev_per_atom": {"mean": -2.924, "standard_error": 0.005}, "r2scan_gap_ev": {"mean": 5.355, "standard_error": 0.152}, "hse06_gap_ev": {"mean": 6.463, "standard_error": 0.148}, "each_glass_density_g_per_cm3": [2.181, 2.144, 2.252, 2.241, 2.164, 2.239, 2.121, 2.257, 2.135, 2.194, 2.184, 2.18, 2.194, 2.208, 2.251, 2.14], "neighbours": {"Al": {"O": {"number": 3.914, "distance_angstrom": 1.777}}, "Si": {"O": {"number": 3.999, "distance_angstrom": 1.624}}}, "small_cells": {"asked": 6, "relaxed": 6, "with_hse06": 6, "whose_relaxation_ended_early": 0, "with_crystalline_order": 0}, "run_times": ["a learned potential's quench at 7 K/ps in LAMMPS, 4 melts to a run, 4 runs (400 to 402 atoms): 4,556 to 4,609 s each on 4 vCPUs (AMD EPYC).", "a learned potential's quench of 6 small cells in LAMMPS (80 atoms): 257 s on 4 vCPUs (AMD EPYC).", "r²SCAN relaxation, 6 runs (80 atoms): 20 to 43 s each on 16 vCPUs (AMD EPYC, Intel Xeon).", "r²SCAN single point, 6 runs (80 atoms): 8 to 25 s each on 16 vCPUs (AMD EPYC, Intel Xeon).", "HSE06 single point, 6 runs (80 atoms): 15 to 28 s each on 16 vCPUs (AMD EPYC)."]}